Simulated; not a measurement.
{"formula": "IrCuB", "space_group": "Fdd2", "property": "optical response and colour of a metal", "method": {"name": "r²SCAN", "program": "dft", "known_error": "In our tests on 21 metals, its reflectance near 633 nm missed the measured one by 4 percentage points in the median, but by 19 to 28 in copper, TiN and AuAl₂, and in an earlier test by 38 in VN."}, "notes": ["The spectrum is that of independent particles, without local fields or spin–orbit coupling. The free electrons' damping isn't calculated, but taken as 0.1 eV. The transitions between bands are smeared by 0.1 eV, and their lifetimes, which would smooth peaks and dips, are left out.", "A reflectance is a flat surface's at normal incidence, and the colour is that of its mirror reflection in daylight. They and ε are means over polarisations. The film is free-standing and has that mean ε, and the sunlight is AM1.5G. The sphere is far smaller than the wavelength, and a value for a range is a mean over photon energy.", "r²SCAN puts the filled d bands of Cu too high, so any transitions from them begin too low, in a true metal by some tenths of an eV.", "The lowest plasmon is taken as the first energy at which ε₁ rises through zero with an ε₂ under 2, or under 5 if that zero is sharp. The strongest peak of energy loss can lie far higher. Over 8 eV ε₁ often grazes zero, so the plasmon can be many eV wide, and another zero could have counted. Its energy hasn't been tested against measurement."], "values": {"unscreened_plasma_energy_of_free_electrons_eV": 2.52, "least_unscreened_plasma_energy_over_polarisations_eV": 2.24, "polarisation_of_plasmon_and_onset": "along c", "lowest_plasmon_eV": 22.86, "interband_onset_eV": null, "reflectance_percent": {"450 nm": 47, "550 nm": 49, "633 nm": 50, "650 nm": 51}, "permittivity_at_633_nm": {"ε1": 5.0, "ε2": 19}, "interband_ε2": {"0.5 eV": 61, "0.75 eV": 42, "1 eV": 38, "1.25 eV": 27, "1.5 eV": 20, "2 eV": 18, "3 eV": 15, "5 eV": 9.3}, "colour_CIELAB": {"L*": 75, "a*": 1, "b*": 1, "C*": 1}, "sunlight_absorbed_by_an_opaque_piece_percent": 47, "daylight_through_a_10_nm_film_percent": 25, "width_of_hyperbolic_range_eV": 0.0, "absorption_of_a_small_sphere_in_water_um2_per_um3": {"400 to 700 nm": 13, "700 to 1350 nm": 5.1}, "mean_interband_ε2_from_800_to_2500_nm": 36}, "structure": {"cell": {"a": 8.679, "b": 9.938, "c": 6.507}, "sites": [["Ir", "16b", 0.0155, 0.1369, 0], ["Cu", "16b", 0.0853, 0.1144, 0.5874], ["B", "16b", 0.0594, 0.2323, 0.2733]], "relaxed_in": "r²SCAN", "starting_structure": "a measured one from the Crystallography Open Database"}, "ground_state": {"method": "r²SCAN", "program": "dft", "energy_above_hull_meV_per_atom": 0, "magnetic_order": "none"}, "notes_on_the_results": {"notes": ["The free electrons' plasma energy is 2.52 eV (2.2 along a, 2.5 along b and 2.8 along c). The plasmon is given for light polarised along c, where the crystal conducts best. That polarisation's ε₁ first rises through zero at 0.29 eV, but with an ε₂ of 75 that is too damped to count as a plasmon. The lowest zero that is sharp, or has little loss, is the plasmon at 22.86 eV.", "For light polarised along c, the ε₂ of the transitions between bands is already over 1 at 0.3 eV, the lowest energy that is looked at, so no onset is given. A clear window, in which it stays under 1 just above the plasmon, is looked for only where the plasmon lies under 5 eV.", "At 633 nm, by axis, ε is 11 + 21i along a, 6.2 + 18i along b and −2.2 + 17i along c. Depending on the polarisation, it reflects 50% along a, 48% along b and 54% along c, a contrast of 6 points.", "The absorption of a small sphere of it in water has no strong, clear peak between 0.5 and 5 eV, but rises to 48 μm² per μm³ by 5 eV. The sphere's plasmon needs ε₁ near −3.5 and a small ε₂.", "From 0.40 eV to 2.11 eV, ε₁ is negative for one polarisation and positive for another, and that is the widest of several such stretches. But to count as hyperbolic it has to be larger in size than ε₂ in both, and no such range is 0.05 eV wide. Within that stretch it comes nearest at 1.52 eV, where ε is 11 + 14i along a, 3.0 + 22i along b and −8.9 + 24i along c."]}, "run_times": {"this_property": ["r²SCAN single point with independent-particle optics (12 atoms, 8×8×8 k-mesh, 66 empty bands): 11 min on 16 vCPUs (Intel Xeon)."]}}